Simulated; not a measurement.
{"reaction": "[SiH2]2 → 2 SiH2", "what": "Splitting the dimer of silylene, in the gas", "about": "Each species is calculated as one uncharged molecule in vacuum, in its lowest form found, whatever its form in a real solid, liquid or vapour. Molecules are chosen to fill series, and some have never been made.", "series": ["Splitting the dimer of MH2, in the gas", "Splitting the dimer of SiZ2, in the gas"], "method": {"program": "The DFT code, in Gaussian basis sets, with all electrons and scalar relativity (X2C).", "structures": "Shapes, conformers and spins were searched with the learned potential OrbMol-v2. The lowest few of each spin were then relaxed in PBE0-D3(BJ), which also gave the harmonic vibrations. That used x2c-TZVPPall on C and H, and the energies' basis on other atoms.", "energies": "Single points on those structures, each with a search for lower electronic states, in x2c-TZVPPall (quadruple zeta from K on) with added diffuse functions, and with no counterpoise correction. Open shells are unrestricted, and so is a singlet where that lowers it. Each species has the spin that is lowest in ωB97M-V, which is the main method. ωB97M(2) is a double hybrid.", "CCSD(T)": "On restricted Hartree–Fock orbitals, in x2c-TZVPPall, plus MP2's change on going to x2c-QZVPPall with added diffuse functions. Hf to Hg instead have cc-pwCVTZ-PP and cc-pwCVQZ-PP, with core potentials. The valence is correlated, with any shells just under it, and the rest is frozen. It isn't extrapolated to a complete basis.", "thermal_terms": "An ideal gas at 1 bar, of rigid rotors with PBE0-D3(BJ)'s unscaled harmonic vibrations. The entropy of modes under about 100 cm⁻¹ is damped by Grimme's formula. Only one conformer counts, so entropies and free energies of floppy molecules are rough. All the methods share these terms, and the spin–orbit shift.", "charges_and_bond_orders": "Intrinsic charges and spin populations come from the DFT code's own form of intrinsic atomic orbitals, and bond orders are Wiberg–Mayer indices in similar orbitals.", "spin_orbit_coupling": "Only degenerate radicals' first-order lowering is counted, from their PBE0 orbitals, or for a free atom from the DFT code's built-in PBE atom."}, "check_against_measurements": "This reaction counts as unchecked, as the check had too few cases like it. On 20 measured enthalpies of splitting dimers (halides of Li, Na, K, Al, Ga, In, Sn and Fe, and Al2Me6), ωB97M-V is off by a mean of 5 kJ/mol (3.1%), and passes the marks that were set beforehand.", "check_of_the_search": "Of 139 random reactions that were searched again, with 2.5 times the effort and other random starts, 0 of 263 species and 2 of 32 saddles came out over 4 kJ/mol lower. The largest fall in a barrier was 41 kJ/mol (13%). The reaction enthalpies moved by a mean of 0.1 kJ/mol (0.04%). That leaves out 1 whose repeat hadn't ended.", "products_less_reactants": {"enthalpy_at_298_K_kJ_per_mol": {"ωB97M-V": 234.8, "PBE0-D3(BJ)": 282.6, "r²SCAN-D4": 295.8, "ωB97M(2)": 244.4, "CCSD(T)": 252.1}, "agreement": "The 5 values agree on its sign. They span 61 kJ/mol, or 26% of ωB97M-V's.", "its_parts_kJ_per_mol": {"ωB97M-V electronic energy": 249.7, "spin–orbit shift": 0.0, "PBE0-D3(BJ) zero-point energy": -20.4, "heating to 298 K": 5.5}, "PBE0-D3(BJ)_entropy_at_298_K_J_per_mol_K": 145, "ωB97M-V_Gibbs_energy_at_1_bar_kJ_per_mol": {"298 K": 192, "500 K": 163, "700 K": 135}, "D3(BJ)_dispersion's_part_of_PBE0's_value_kJ_per_mol": 6.4}, "ceilings_on_the_rate": {"method": "A rough ceiling, as no path was searched: the equilibrium constant, times the rate at which the two products would rejoin if every collision of hard spheres 5 Å across did so, and at most kT/h. A barrier to rejoining, a change of spin or the need to line up makes the real rate lower, perhaps by powers of ten. It's the forward rate alone, in the high-pressure limit, so a small molecule at a reactor's pressure can be far slower, and a surface far faster. The rates aren't checked against measurements, and an error of 10 kJ/mol changes one 8-fold at 300 °C. The methods share their entropies, whose error can be tenfold too, and isn't in the spread.", "200 °C": {"log10_of_the_rate_per_s": {"ωB97M-V": -8.7, "PBE0-D3(BJ)": -14.0, "r²SCAN-D4": -15.4, "ωB97M(2)": -9.7, "CCSD(T)": -10.6}, "spread_across_methods_in_powers_of_ten": 6.7, "in_ωB97M-V": {"set_by": "the products' parting", "ΔH_kJ_per_mol": 234, "log10_of_the_prefactor_of_exp(−ΔH/RT)_per_s": 17.1}}, "300 °C": {"log10_of_the_rate_per_s": {"ωB97M-V": -4.2, "PBE0-D3(BJ)": -8.6, "r²SCAN-D4": -9.8, "ωB97M(2)": -5.1, "CCSD(T)": -5.8}, "spread_across_methods_in_powers_of_ten": 5.6, "in_ωB97M-V": {"set_by": "the products' parting", "ΔH_kJ_per_mol": 233, "log10_of_the_prefactor_of_exp(−ΔH/RT)_per_s": 17.0}}, "400 °C": {"log10_of_the_rate_per_s": {"ωB97M-V": -1.1, "PBE0-D3(BJ)": -4.8, "r²SCAN-D4": -5.9, "ωB97M(2)": -1.9, "CCSD(T)": -2.5}, "spread_across_methods_in_powers_of_ten": 4.7, "in_ωB97M-V": {"set_by": "the products' parting", "ΔH_kJ_per_mol": 232, "log10_of_the_prefactor_of_exp(−ΔH/RT)_per_s": 16.9}}}, "species": [{"species": "[SiH2]2", "name": "silicon dihydride dimer", "formula": "H4Si2", "spin": "singlet", "starts_relaxed": {"by the learned potential": 48, "by DFT, until clearly higher": 5}, "in_PBE0-D3(BJ)": {"bonds_to_the_centre": [{"ligand": "H", "count": 4, "distances_Å": {"Si–H": 1.48}, "bond_order": 0.97, "relaxed_force_constant_N_per_m": 287, "ligand's_intrinsic_charge_e": -0.07}], "angles_degrees": {"H–Si–H": [114]}, "distance_between_the_centres_Å": 2.145, "bond_order_between_the_centres": 1.97, "centre's_charge_e": {"intrinsic": 0.14}, "dipole_moment_D": 0.0, "highest_filled_level_eV": -6.1, "orbital_gap_eV": 4.04, "zero_point_energy_kJ_per_mol": 81.3, "entropy_at_298_K_J_per_mol_K": 270, "strongest_harmonic_infrared_bands_[cm⁻¹,km/mol]": [[339, 16], [474, 17], [888, 139], [2234, 81], [2267, 103]], "atoms_Å": "Si 0.000 0.000 0.000; H -1.127 0.853 0.440; H 0.419 0.243 -1.399; Si 1.410 -0.744 1.435; H 2.538 -1.597 0.999; H 0.988 -0.985 2.834"}}, {"species": "SiH2", "name": "silylene", "formula": "H2Si", "spin": "singlet", "spins_tried": ["singlet", "triplet"], "starts_relaxed": {"by the learned potential": 14, "by DFT, until clearly higher": 6}, "in_PBE0-D3(BJ)": {"bonds_to_the_centre": [{"ligand": "H", "count": 2, "distances_Å": {"Si–H": 1.525}, "bond_order": 0.98, "relaxed_force_constant_N_per_m": 239, "ligand's_intrinsic_charge_e": -0.12}], "angles_degrees": {"H–Si–H": [91]}, "centre's_charge_e": {"intrinsic": 0.23, "Bader": 1.36}, "dipole_moment_D": 0.16, "highest_filled_level_eV": -6.89, "orbital_gap_eV": 3.77, "zero_point_energy_kJ_per_mol": 30.5, "entropy_at_298_K_J_per_mol_K": 208, "strongest_harmonic_infrared_bands_[cm⁻¹,km/mol]": [[1009, 74], [2042, 479]], "atoms_Å": "Si 0.000 0.000 0.000; H -1.239 -0.856 0.246; H 0.580 -1.053 -0.939"}}], "notes_on_the_results": {"remarks": ["The dimer is held by a bond between its centres, with no bridge."]}, "run_times": ["search over shapes, conformers and spins, with the learned potential OrbMol-v2, 2 runs (3 to 6 atoms): 11 to 29 s each on 4 vCPUs (AMD EPYC).", "PBE0-D3(BJ) relaxations and vibrations, in the DFT code, 2 runs (3 to 6 atoms): 23 to 54 s each on 4 vCPUs (AMD EPYC, Intel Xeon).", "single points in four functionals, with PBE0's charges and bond orders, in the DFT code, 2 runs (3 to 6 atoms): 11 to 31 s each on 4 vCPUs (AMD EPYC).", "CCSD(T) in a triple-zeta basis, and MP2 in a quadruple-zeta one, in the DFT code, 2 runs (3 to 6 atoms): 5 to 13 s each on 4 vCPUs (AMD EPYC)."]}